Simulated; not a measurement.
{"material": "amorphous SiO₂/largely crystalline HfO₂ with an oxide layer of B, at 3.6×10¹⁴ cations/cm²", "family": "thinner and thicker dipole layers between amorphous silica and largely crystalline hafnia", "design": {"dopant": "B", "codopant": null, "share": 50, "cations": 4}, "added_cations_1e14_per_cm2": {"B": 3.63}, "method": "Learned potentials made this structure. NEP89 quenched the two films, and PET-MAD relaxed them, and then, with every mass set to 25 u, melted the middle of the stack at 5000 K, held it at 3200 K for 4.5 ps, cooled it to 1400 K in 9 ps and then to 100 K, and relaxed it. r²SCAN at 500 eV (PAW, Γ point, dipole correction) then relaxed it for up to 12 steps, towards 0.12 eV/Å. Atoms tagged 0 stayed where the potentials put them, and those tagged 2 moved as one body. The undoped stacks' and crystalline oxides' values were calculated beforehand in the DFT code, with the same PAW files. A threshold shift is the vacuum step of a blank, which is the same stack with a layer of HfO₂, less this stack's. The blank's layer has as many cations as this one. What HSE06 adds to the blank is taken from a blank with eight. No cell was tested for whether bonds still join the silica to the hafnia.", "check_against_measurements": "At this dose the method failed its check. With La, Al and Y, mean shifts from the blank were 0.165 V off, where predicting no shift gives 0.166, though the three came out in the measured order. From the stack with no layer, which wasn't the check's zero, they were 0.05 V off. The measured values were interpolated or scaled from other doses, and the other elements and quantities are unchecked at this one. No measured shift was compared for B.", "limits": "There is no silicon channel, gate metal or fixed charge, and the layer was put at the interface by hand. The potentials have no explicit long-range electrostatics. PET-MAD's energies favour large dipoles more than r²SCAN's do, so it probably exaggerates differences between layers. The slab's free faces can set its gap. The melt's height is fixed by an assumed volume for each oxide, which the added thickness mostly repeats.", "note": "This is one small glass. Its step scatters from glass to glass by 0.6 to 1.2 V, depending on the layer, so only the mean of many is a prediction. A state's shares are as the DFT code divides it among the atoms, and another division would give other shares.", "zero_of_the_shifts": "The blank only adds HfO₂ to HfO₂, which should shift nothing, yet its vacuum step lies 0.21 ± 0.05 V from that of the stack with no layer, for an unknown cause. So the zero of these shifts is unsure by about that much, and those from the blank were mostly more negative than the measured ones. This layer's mean shift is negative from the blank and positive from the stack with no layer, so the calculation doesn't show which way it moves a threshold.", "threshold_shift_of_all_cells_V": {"mean": -0.098, "standard_error": 0.08, "cells": 127, "mean_from_the_stack_with_no_layer": 0.111}, "r2SCAN": {"vacuum_step_hafnia_less_silica_eV": -1.785, "slab_gap_eV": 4.212, "highest_filled_state_shares": {"O": 0.94, "Si": 0.0, "Hf": 0.04, "B": 0.02}, "lowest_empty_state_shares": {"O": 0.4, "Si": 0.0, "Hf": 0.6, "B": 0.0}, "threshold_shift_V": 0.113, "largest_force_left_eV_per_angstrom": 0.324, "dopants": {"B": {"effective_coordination_number": 3.2, "oxygen_bond_angstrom": 1.399, "share_of_its_oxygens_on_Si": 0.0, "share_of_its_oxygens_on_Hf": 0.92}}, "Si_O_Si_bridges": 47, "oxygens_on_one_Si": 3, "O_O_bonds": 0}, "structure_from_the_learned_potentials": {"cell_angstrom": [10.5, 10.5, 28.0], "elements": "O Si O O O O O O O O O O O Si Si Si O O Si Si O O O O Si Si O Si Si O Si O Si O O O O Si O Si Si O O O Si O O O O O Si O O O O O O O Si O Si O Si O O Si Si Si Si O O O Hf O O Hf Hf O O O O O O O O O O O O Hf O O O Hf O Hf O O O O O O Hf O Hf O O Hf Hf Hf O O Hf O O O Hf Hf O O O O Hf O Hf Hf O Hf O Hf O Hf O O Hf Hf O O O Hf O O O Hf O O O B B O B O O B", "tags": "0110011100010000110011011111000110010011100000101001011000011110001100111112112222211121222111121121222111221121222211221121212211222112221112121111111111", "positions_angstrom": [[9.02, 7.674, 6.301], [7.943, 7.984, 12.725], [3.411, 7.563, 10.755], [6.569, 7.898, 8.911], [5.704, 0.952, 7.953], [3.226, 8.884, 12.905], [6.966, 6.589, 12.905], [2.51, 1.725, 10.018], [7.184, 9.766, 6.363], [5.627, 4.313, 5.735], [6.888, 3.154, 7.62], [1.219, 3.102, 11.807], [9.786, 10.264, 6.261], [10.114, 6.482, 6.639], [3.222, 9.884, 6.581], [6.782, 3.162, 5.992], [9.679, 7.882, 12.997], [1.325, 2.394, 14.86], [4.653, 4.762, 7.001], [9.652, 3.538, 6.276], [5.645, 6.089, 10.611], [0.819, 7.471, 10.931], [3.261, 10.345, 8.133], [5.77, 2.775, 9.999], [5.716, 5.787, 12.19], [2.1, 6.811, 10.154], [2.215, 9.782, 10.4], [0.387, 6.97, 12.42], [9.175, 4.836, 8.898], [6.327, 1.685, 5.501], [5.993, 0.391, 6.429], [7.186, 10.235, 10.251], [3.408, 9.11, 11.285], [0.166, 2.249, 6.134], [3.303, 5.57, 6.576], [0.009, 5.403, 12.359], [5.41, 5.811, 7.967], [2.508, 6.942, 6.993], [4.812, 9.882, 11.162], [5.479, 2.795, 11.6], [7.738, 8.817, 9.653], [2.224, 7.022, 8.586], [3.272, 8.268, 6.501], [9.987, 6.098, 8.231], [8.67, 9.215, 6.792], [1.891, 0.118, 5.96], [8.185, 7.964, 10.988], [4.352, 3.371, 7.837], [6.179, 1.412, 12.137], [10.084, 5.055, 5.829], [0.534, 0.724, 6.664], [9.917, 4.264, 10.198], [1.067, 7.062, 6.282], [2.367, 0.921, 12.699], [5.995, 4.174, 12.318], [8.748, 9.251, 8.413], [8.274, 3.358, 5.42], [9.363, 3.619, 7.859], [5.638, 2.512, 8.426], [3.896, 2.846, 11.885], [6.311, 10.364, 11.617], [4.359, 6.314, 12.979], [0.656, 4.471, 11.203], [4.597, 10.316, 5.861], [0.81, 0.624, 8.293], [6.348, 6.304, 9.167], [2.485, 2.107, 11.615], [3.242, 7.378, 13.559], [2.168, 0.381, 9.183], [7.698, 5.417, 9.162], [7.009, 9.386, 12.731], [1.944, 5.226, 10.499], [9.722, 9.081, 15.274], [3.514, 7.623, 15.126], [7.466, 8.863, 18.94], [1.968, 0.829, 22.147], [1.949, 10.065, 17.949], [8.552, 4.803, 14.57], [3.717, 7.228, 22.579], [3.716, 10.035, 22.52], [7.215, 10.037, 22.528], [7.218, 1.978, 22.578], [3.717, 4.785, 22.525], [1.069, 9.346, 16.177], [3.799, 0.814, 18.683], [3.576, 6.03, 18.072], [8.957, 4.832, 20.571], [1.676, 6.954, 13.429], [8.966, 7.553, 20.764], [8.966, 0.831, 22.15], [5.466, 10.08, 20.566], [8.026, 7.958, 14.586], [8.323, 2.633, 15.6], [5.552, 10.264, 18.365], [8.294, 7.308, 17.188], [1.967, 6.08, 22.152], [10.361, 3.946, 15.869], [6.022, 8.459, 17.271], [8.956, 10.08, 20.566], [2.094, 3.7, 16.704], [7.215, 4.788, 22.533], [5.466, 4.832, 20.571], [5.468, 0.83, 22.151], [8.082, 4.75, 16.991], [5.452, 4.908, 18.372], [3.615, 8.822, 18.304], [3.717, 1.976, 22.578], [0.218, 3.416, 21.052], [8.982, 10.34, 18.469], [1.859, 4.895, 18.423], [1.965, 4.827, 20.569], [1.146, 1.412, 18.083], [3.719, 8.665, 21.049], [1.968, 2.301, 20.76], [5.467, 7.553, 20.766], [1.964, 10.076, 20.565], [4.299, 7.463, 16.872], [7.264, 2.46, 17.27], [0.215, 10.035, 22.517], [0.218, 7.228, 22.578], [0.223, 9.287, 18.831], [5.686, 6.039, 16.398], [0.218, 8.665, 21.048], [7.183, 0.906, 18.705], [7.217, 3.421, 21.055], [8.783, 5.631, 18.548], [7.218, 7.229, 22.58], [3.718, 3.416, 21.051], [0.312, 3.477, 18.901], [3.815, 2.164, 17.257], [0.219, 1.976, 22.577], [8.966, 6.082, 22.155], [5.469, 2.303, 20.766], [5.437, 3.479, 16.979], [7.526, 6.191, 15.503], [5.468, 6.081, 22.156], [8.967, 2.304, 20.764], [0.216, 4.786, 22.523], [5.59, 1.083, 16.834], [1.687, 0.521, 14.533], [3.698, 3.624, 18.89], [1.967, 7.55, 20.762], [8.698, 10.042, 16.567], [7.217, 8.67, 21.052], [9.337, 1.85, 18.03], [0.25, 6.025, 18.34], [2.892, 0.649, 16.217], [9.045, 3.767, 15.339], [1.071, 3.344, 15.776], [10.344, 10.452, 14.11], [7.145, 7.78, 18.011], [7.136, 3.746, 18.971], [6.828, 6.537, 18.781], [0.108, 2.245, 18.295]]}, "structure_after_r2SCAN": {"cell_angstrom": [10.5, 10.5, 28.0], "elements": "O Si O O O O O O O O O O O Si Si Si O O Si Si O O O O Si Si O Si Si O Si O Si O O O O Si O Si Si O O O Si O O O O O Si O O O O O O O Si O Si O Si O O Si Si Si Si O O O Hf O O Hf Hf O O O O O O O O O O O O Hf O O O Hf O Hf O O O O O O Hf O Hf O O Hf Hf Hf O O Hf O O O Hf Hf O O O O Hf O Hf Hf O Hf O Hf O Hf O O Hf Hf O O O Hf O O O Hf O O O B B O B O O B", "tags": "0110011100010000110011011111000110010011100000101001011000011110001100111112112222211121222111121121222111221121222211221121212211222112221112121111111111", "positions_angstrom": [[9.02, 7.674, 6.301], [7.886, 8.068, 12.648], [3.342, 7.586, 10.785], [6.569, 7.898, 8.911], [5.704, 0.952, 7.953], [3.163, 8.94, 12.886], [6.904, 6.641, 12.883], [2.62, 1.722, 9.954], [7.184, 9.766, 6.363], [5.627, 4.313, 5.735], [6.888, 3.154, 7.62], [1.214, 3.023, 11.712], [9.786, 10.264, 6.261], [10.114, 6.482, 6.639], [3.222, 9.884, 6.581], [6.782, 3.162, 5.992], [9.621, 7.758, 12.947], [1.218, 2.219, 14.662], [4.653, 4.762, 7.001], [9.652, 3.538, 6.276], [5.612, 6.111, 10.594], [0.755, 7.399, 10.884], [3.261, 10.345, 8.133], [5.787, 2.817, 9.989], [5.67, 5.805, 12.163], [2.076, 6.788, 10.141], [2.107, 9.782, 10.384], [0.354, 6.898, 12.378], [9.175, 4.836, 8.898], [6.327, 1.685, 5.501], [5.993, 0.391, 6.429], [7.114, 10.276, 10.178], [3.326, 9.156, 11.257], [0.166, 2.249, 6.134], [3.303, 5.57, 6.576], [0.097, 5.314, 12.362], [5.41, 5.811, 7.967], [2.508, 6.942, 6.993], [4.718, 9.926, 11.064], [5.466, 2.848, 11.578], [7.707, 8.86, 9.622], [2.224, 7.022, 8.586], [3.272, 8.268, 6.501], [9.987, 6.098, 8.231], [8.67, 9.215, 6.792], [1.891, 0.118, 5.96], [8.178, 8.029, 10.959], [4.352, 3.371, 7.837], [6.09, 1.434, 12.106], [10.084, 5.055, 5.829], [0.534, 0.724, 6.664], [9.912, 4.27, 10.195], [1.067, 7.062, 6.282], [2.515, 0.904, 12.566], [5.999, 4.21, 12.322], [8.748, 9.251, 8.413], [8.274, 3.358, 5.42], [9.363, 3.619, 7.859], [5.638, 2.512, 8.426], [3.882, 2.976, 11.837], [6.213, 10.407, 11.525], [4.304, 6.324, 12.929], [0.685, 4.423, 11.159], [4.597, 10.316, 5.861], [0.81, 0.624, 8.293], [6.348, 6.304, 9.167], [2.544, 2.126, 11.535], [3.194, 7.402, 13.485], [2.168, 0.381, 9.183], [7.698, 5.417, 9.162], [6.87, 9.405, 12.617], [1.969, 5.194, 10.466], [9.804, 8.998, 15.106], [3.492, 7.669, 15.032], [7.666, 9.012, 18.529], [2.102, 0.938, 21.726], [2.063, 10.13, 17.748], [8.665, 5.002, 14.213], [3.851, 7.336, 22.158], [3.851, 10.143, 22.099], [7.35, 10.145, 22.106], [7.353, 2.087, 22.157], [3.852, 4.894, 22.104], [1.177, 9.354, 15.958], [3.935, 0.944, 18.337], [3.697, 6.118, 17.814], [9.092, 4.94, 20.15], [1.633, 6.987, 13.395], [9.101, 7.662, 20.342], [9.101, 0.94, 21.729], [5.6, 10.188, 20.145], [7.948, 8.15, 14.411], [8.369, 2.791, 15.085], [5.746, 10.398, 17.998], [8.459, 7.43, 16.783], [2.102, 6.188, 21.731], [10.456, 4.034, 15.424], [6.146, 8.579, 16.935], [9.091, 10.189, 20.144], [2.149, 3.658, 16.337], [7.35, 4.896, 22.112], [5.601, 4.94, 20.149], [5.603, 0.939, 21.73], [8.097, 4.858, 16.621], [5.618, 4.99, 17.962], [3.746, 8.909, 18.16], [3.852, 2.084, 22.156], [0.352, 3.525, 20.63], [9.24, 10.595, 18.1], [1.998, 4.975, 18.001], [2.099, 4.936, 20.148], [0.798, 1.238, 17.95], [3.854, 8.774, 20.628], [2.102, 2.41, 20.339], [5.602, 7.661, 20.345], [2.099, 10.185, 20.143], [4.401, 7.588, 16.693], [7.357, 2.574, 16.784], [0.35, 10.144, 22.096], [0.353, 7.336, 22.156], [0.325, 9.234, 18.509], [5.731, 6.155, 16.11], [0.352, 8.773, 20.626], [7.342, 1.034, 18.296], [7.352, 3.53, 20.633], [8.915, 5.743, 18.131], [7.353, 7.338, 22.159], [3.852, 3.525, 20.63], [0.457, 3.564, 18.503], [3.961, 2.247, 16.875], [0.354, 2.085, 22.155], [9.1, 6.19, 21.734], [5.604, 2.412, 20.344], [5.536, 3.597, 16.53], [7.53, 6.286, 15.149], [5.603, 6.189, 21.734], [9.102, 2.413, 20.342], [0.351, 4.894, 22.102], [5.698, 1.165, 16.426], [1.739, 0.377, 14.336], [3.831, 3.696, 18.467], [2.102, 7.659, 20.341], [8.867, 10.207, 16.244], [7.351, 8.779, 20.63], [9.305, 2.187, 17.514], [0.392, 6.088, 17.859], [2.9, 0.694, 16.036], [9.147, 3.901, 14.884], [1.093, 3.3, 15.434], [10.454, 10.237, 13.813], [7.317, 7.929, 17.64], [7.221, 3.811, 18.562], [7.002, 6.675, 18.404], [0.058, 2.383, 17.934]]}, "run_times": ["melt and quench of 2 cells with the learned potential PET-MAD, 64 runs (154 atoms): 2,157 to 5,452 s each on 4 vCPUs (AMD EPYC, Intel Xeon).", "r²SCAN relaxation, 128 runs (154 atoms): 102 to 802 s each on 16 vCPUs (AMD EPYC, Intel Xeon).", "HSE06 single point, 4 runs (154 atoms): 323 to 417 s each on 16 vCPUs (AMD EPYC)."]}